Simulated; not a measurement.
{"formula": "ZnS", "space_group": "P6_3mc", "property": "point defect", "of": {"defect": "Zn on S's site", "site": ["S", "2b", "1/3", "2/3", 0.2186]}, "method": {"name": "r²SCAN supercell at one k-point, searched from several starting structures in PBEsol, corrected for its size, and set against HSE06's band edges", "program": "VASP 6.6.1, with our DFT code for the band edges and the permittivity, and pydefect 0.10.1 for the correction", "known_error": "This sort of defect wasn't checked systematically, but donors' levels deeper than 0.1 eV were 0.4 eV from measured ones on average, and anion vacancies' 0.6 eV; formation energies were 0.5 eV off for Schottky and Frenkel pairs, nearly all in halides, and a like calculation of neutral oxygen vacancies was 0.8 eV off."}, "notes": ["The remaining notes are on the crystal's structure and ground state.", "The gap in r²SCAN is typically 20 to 30% too narrow, by our tests."], "caution": "Some of these results are doubtful; see the notes after them.", "structure": {"cell": {"a": 3.81, "c": 24.913}, "sites": [["Zn", "2a", 0, 0, 0], ["Zn", "2b", "1/3", "2/3", 0.1249], ["Zn", "2b", "1/3", "2/3", 0.3751], ["Zn", "2b", "1/3", "2/3", 0.75], ["S", "2a", 0, 0, 0.0937], ["S", "2b", "1/3", "2/3", 0.2186], ["S", "2b", "1/3", "2/3", 0.4688], ["S", "2b", "1/3", "2/3", 0.8438]], "relaxed_in": "r²SCAN", "starting_structure": "a measured one from the Crystallography Open Database"}, "values": {"host_band_gap_eV": 3.39, "stable_charges": [2, 1, 0, -1], "transition_levels": [{"charges": "+2/+1", "above_valence_band_eV": 1.7, "below_conduction_band_eV": 1.69}, {"charges": "+1/0", "above_valence_band_eV": 1.92, "below_conduction_band_eV": 1.47}, {"charges": "0/-1", "above_valence_band_eV": 2.83, "below_conduction_band_eV": 0.55}], "formation_energy_with_fermi_level_at_valence_band_top_eV": {"+2": -0.55, "+1": 1.15, "0": 3.07, "-1": 5.9, "-2": 9.31}, "formation_energy_with_fermi_level_in_mid_gap_eV": 2.84, "growth_for_these_energies": {"favours_the_defect": "most", "chemical_potentials_from_elements_at_0_K_eV": {"Zn": 0.0, "S": -1.96}, "in_equilibrium_with": ["elemental Zn"]}, "opposite_growth": {"chemical_potentials_from_elements_at_0_K_eV": {"Zn": -1.96, "S": 0.0}, "in_equilibrium_with": ["elemental S"], "adds_to_formation_energy_eV": 3.92}, "unpaired_electrons": {"+2": 0, "+1": 1, "0": 0, "-1": 1}, "capture_of_a_carrier": {"charge_before": 1, "captures": "hole", "zero_phonon_line_eV": 1.7, "relaxation_energy_eV": 0.56, "mean_phonon_energy_meV": 25, "huang_rhys_factor": 22.0, "classical_barrier_to_nonradiative_capture_eV": 0.59, "emission_peak_if_radiative_eV": 1.14, "emission_width_at_300_K_eV": 0.42}}, "ground_state": {"method": "r²SCAN", "program": "our DFT code", "energy_above_hull_meV_per_atom": 0, "magnetic_order": "none"}, "notes_on_the_results": {"notes": ["Charges from +2 to −4 were calculated, in a supercell of 112 atoms whose images lie 10.1 Å apart. There, at one mean-value k-point, away from Γ, VASP relaxed 20 defect structures with PBEsol, and then, with r²SCAN, the best at each charge that the defect held. A relaxation stops, often at its first step in the second functional, once it is predicted to gain under 4 meV more in the first or 8 meV in the second, and that gain is counted. One that runs out of steps may have up to 50 meV left. The size correction (after Kumagai and Oba) uses a static permittivity of 8.5 to 8.6 by axis. Of three sites it is on the one that is lowest at a charge of −4, by 0.00 and 0.09 eV in PBEsol. Its other charges were started only there, and on another site its levels may differ. Of the four sites that S has, only three were calculated.", "Aligned by the mean electrostatic potential, HSE06's valence-band top lies 0.46 eV below r²SCAN's, and its conduction-band bottom 0.20 eV above r²SCAN's, whose gap is 2.72 eV with the supercell's settings. Unless it is said below, a deep level stays put while those edges move, so its depth changes by that edge's shift.", "At a charge of −1, with one unpaired electron and 66% of the atoms' spin on three Zn, it has 4 Zn at 2.32 to 2.43 Å, where S had 4 Zn at 2.33 Å, and lies 0.3 Å off the site. At a charge of 0, it has 4 Zn at 2.40 to 2.44 Å, where S had 4 Zn at 2.33 Å, and lies 0.3 Å off the site. At a charge of +1, with one unpaired electron and 65% of the atoms' spin on three Zn, it has 4 Zn at 2.44 to 2.83 Å, where S had 4 Zn at 2.33 Å. At a charge of +2, it has 4 Zn at 2.76 to 2.83 Å, where S had 4 Zn at 2.33 Å.", "At a charge of +1 the defect can capture a hole from the valence-band top, which frees 1.70 eV. The atoms then move, by 4.5 amu^½ Å in mass-weighted distance, and give 0.56 eV to phonons, so the emission peaks at 1.14 eV. Of that relaxation, 0.05 eV is the correction for the cell's size, mostly for the ions' polarisation beyond it. The motion and its forces are only those within the cell. By the forces that set off that motion, the phonons' mean energy is 25 meV, and so the Huang–Rhys factor is 22. That makes the band 0.28 eV wide at half its height in the cold, and 0.42 eV at 300 K. The two states' parabolas cross 0.59 eV up, which is the classical barrier to capture without light. Any error in HSE06's gap passes into these energies. Stiff modes rule the phonons' mean energy, so the Huang–Rhys factor is a lower bound. In our tests in GaN, this method's emission peaks were 0.15 to 0.9 eV too low.", "With the Fermi level less than 0.27 eV above the valence-band top its energy is below zero, so it would form until it had pushed the Fermi level back.", "The charge +1 is stable by only 0.11 eV, which is within this method's error, so it may not be stable at all. Only the nearest neighbours are listed, so longer bonds may be left out. HSE06 often makes so wide a gap too narrow, by a few tenths of an eV or, in the widest, by over 2 eV, so levels may lie further from one edge or both than is given, and one just inside the true gap may be missed. The edges' error also passes into the formation energies of charged states, and of those with a shallow or localised carrier.", "Another form of this crystal is 1 meV per atom lower, so this one may be unstable to a distortion that this supercell can't hold."]}, "run_times": {"this_property": ["Our DFT code, r²SCAN single point (16 atoms, 36 k-points): 8 s on 4 vCPUs (Intel Xeon 6975P-C).", "Our DFT code, HSE06 single point (16 atoms, 36 k-points): 28 s on 16 vCPUs (AMD EPYC).", "Our DFT code, r²SCAN single point with band energies (16 atoms, 128 k-points, bands at 4 k-points): 19 s on 4 vCPUs (Intel Xeon 6975P-C).", "Our DFT code, r²SCAN DFPT Γ-point phonons, permittivity and Born charges with their ground state (16 atoms, 98 k-points, further k-points of its own for the field's response): 97 s on 16 vCPUs (AMD EPYC).", "pydefect, finite-size charge corrections, 23 runs: 2 to 4 s each on 4 vCPUs (AMD EPYC), summing to 68 s.", "Its runs, timed or not, include those on the perfect crystal, and any on an element, but not those behind its hull of competing phases."]}}